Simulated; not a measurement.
{"series": "ZrCpCl3* → Zr(cyclo[CCHCHCHCH])Cl3* + H* (Cp is cyclopentadienyl, C5H5), on the clean faces of conductors", "what_changes": "the face", "about": "These values are gathered from the members' own records, and the series may have further members that aren't given here. A pair of members is compared in the methods that have both. The methods disagree on it if two put it in opposite orders, each by more than any stated margin, and it's otherwise too close to tell if one is within that margin. Signs are counted likewise. A percentage is null where the mean size is within the margin. Agreement between methods doesn't show that they're right.", "quantities": [{"quantity": "the reaction's energy, in eV", "methods_and_checks": ["Plane-wave PAW DFT. rev-vdW-DF2 made the structures and vibrations, from starts that learned potentials proposed, and r²SCAN+rVV10, optB88-vdW and RPBE are single points on those structures. optB88-vdW is close kin to rev-vdW-DF2, so their agreement shows little, and RPBE has no dispersion, so it binds large fragments too weakly. A star marks what is adsorbed. Each fragment is alone in its cell on a clean face, where a film that grows is crowded and rough. Energies are electronic, with no zero-point energy unless they say so. Against 9 binding energies of H, O and small molecules on Ru, Rh and Ir, derived from measurements, the mean absolute error was 0.33 eV (29% of the mean size) in rev-vdW-DF2, 0.49 (43%) in r²SCAN+rVV10, 0.33 (29%) in optB88-vdW and 0.29 (25%) in RPBE. In rev-vdW-DF2, all of them were too strong. RPBE's error is mostly that of NH₃ and two alkanes, which it binds too weakly or not at all. In rev-vdW-DF2, 7 differences between them of over 0.2 eV (0.61 on average) were 25% off, and 100% had the right sign. So rev-vdW-DF2 missed our pass mark (0.2 eV and 25%, with differences under 50% off and 85% right in sign). Trends between faces are barely tested. No measured case had a halogen, a precursor or a large ligand, or was on Mo or a compound. In all 26 whole reactions that were checked against tabulated enthalpies (of metal halides, carbonyls and RuO₄), all four methods put the way from the gaseous precursor to the film too far uphill, by a mean 1.6 to 1.9 eV a molecule (47% to 57% of the mean size). Their spread doesn't show this error, and how it's shared among the steps is unknown."], "members": [{"member": "D0₂₃-ZrAl₃(110)", "rev-vdW-DF2": -0.26, "r²SCAN+rVV10": -0.29, "optB88-vdW": -0.23, "RPBE": -0.05}, {"member": "ZrSi₂(021)", "rev-vdW-DF2": -0.19, "r²SCAN+rVV10": -0.38, "optB88-vdW": -0.22, "RPBE": -0.17}], "agreement": {"margin": 0.05, "all methods but RPBE": {"on_each_member's_sign": {"agree": 2, "disagree": 0}, "on_each_pair's_order": {"agree": 0, "disagree": 1}}, "all methods": {"on_each_member's_sign": {"agree": 1, "disagree": 0, "too_close_to_tell": 1}, "on_each_pair's_order": {"agree": 0, "disagree": 1}}, "r²SCAN+rVV10 against rev-vdW-DF2": {"on_each_member's_sign": {"agree": 2, "disagree": 0}, "on_each_pair's_order": {"agree": 0, "disagree": 1}, "mean_difference": -0.11, "mean_absolute_difference_as_percent_of_the_mean_size": 48.9, "mean_absolute_difference_in_changes_between_members_as_percent_of_their_mean_size": 228.6}, "optB88-vdW against rev-vdW-DF2": {"on_each_member's_sign": {"agree": 2, "disagree": 0}, "on_each_pair's_order": {"agree": 0, "disagree": 0, "too_close_to_tell": 1}, "mean_difference": 0.0, "mean_absolute_difference_as_percent_of_the_mean_size": 13.3, "mean_absolute_difference_in_changes_between_members_as_percent_of_their_mean_size": 85.7}, "RPBE against rev-vdW-DF2": {"on_each_member's_sign": {"agree": 1, "disagree": 0, "too_close_to_tell": 1}, "on_each_pair's_order": {"agree": 0, "disagree": 1}, "mean_difference": 0.115, "mean_absolute_difference_as_percent_of_the_mean_size": 51.1, "mean_absolute_difference_in_changes_between_members_as_percent_of_their_mean_size": 271.4}}}, {"quantity": "the barrier, as the rise from the reactants to the highest of them, the top and the products, in eV", "methods_and_checks": ["Plane-wave PAW DFT. rev-vdW-DF2 made the structures and vibrations, from starts that learned potentials proposed, and r²SCAN+rVV10, optB88-vdW and RPBE are single points on those structures. optB88-vdW is close kin to rev-vdW-DF2, so their agreement shows little, and RPBE has no dispersion, so it binds large fragments too weakly. A star marks what is adsorbed. Each fragment is alone in its cell on a clean face, where a film that grows is crowded and rough. Energies are electronic, with no zero-point energy unless they say so. Against 15 barriers of small molecules on Ru, Rh, Ir and NiAl, derived from measurements (three are those of functionals that match molecular beams, one of them RPBE), the mean absolute error was 0.41 eV (46% of the mean size) in rev-vdW-DF2, 0.50 (55%) in r²SCAN+rVV10, 0.35 (39%) in optB88-vdW and 0.16 (18%) in RPBE. On average rev-vdW-DF2 put the 7 from the gas 0.56 eV (77%) too low, the 5 splittings on the surface 0.29 eV (31%) too low and the 3 recombinations 0.28 eV (22%) too high. In rev-vdW-DF2, 29 differences between them of over 0.2 eV (0.87 on average) were 58% off, and 86% had the right sign. So rev-vdW-DF2 missed our pass mark (0.2 eV and 25%, with differences under 50% off and 85% right in sign). RPBE met it. Trends between faces are barely tested. No measured case had a halogen, a precursor or a large ligand, or was on Mo or a silicide. In all 26 whole reactions that were checked against tabulated enthalpies (of metal halides, carbonyls and RuO₄), all four methods put the way from the gaseous precursor to the film too far uphill, by a mean 1.6 to 1.9 eV a molecule (47% to 57% of the mean size). Their spread doesn't show this error, and how it's shared among the steps is unknown."], "members": [{"member": "D0₂₃-ZrAl₃(110)", "note": "Further bonds part past its top.", "rev-vdW-DF2": 0.88, "r²SCAN+rVV10": 0.9, "optB88-vdW": 0.94, "RPBE": 1.04}, {"member": "ZrSi₂(021)", "rev-vdW-DF2": 1.22, "r²SCAN+rVV10": 1.3, "optB88-vdW": 1.25, "RPBE": 1.33}], "agreement": {"margin": 0.05, "all methods but RPBE": {"on_each_member's_sign": {"agree": 2, "disagree": 0}, "on_each_pair's_order": {"agree": 1, "disagree": 0}}, "all methods": {"on_each_member's_sign": {"agree": 2, "disagree": 0}, "on_each_pair's_order": {"agree": 1, "disagree": 0}}, "r²SCAN+rVV10 against rev-vdW-DF2": {"on_each_member's_sign": {"agree": 2, "disagree": 0}, "on_each_pair's_order": {"agree": 1, "disagree": 0}, "mean_difference": 0.05, "mean_absolute_difference_as_percent_of_the_mean_size": 4.8, "mean_absolute_difference_in_changes_between_members_as_percent_of_their_mean_size": 17.6}, "optB88-vdW against rev-vdW-DF2": {"on_each_member's_sign": {"agree": 2, "disagree": 0}, "on_each_pair's_order": {"agree": 1, "disagree": 0}, "mean_difference": 0.045, "mean_absolute_difference_as_percent_of_the_mean_size": 4.3, "mean_absolute_difference_in_changes_between_members_as_percent_of_their_mean_size": 8.8}, "RPBE against rev-vdW-DF2": {"on_each_member's_sign": {"agree": 2, "disagree": 0}, "on_each_pair's_order": {"agree": 1, "disagree": 0}, "mean_difference": 0.135, "mean_absolute_difference_as_percent_of_the_mean_size": 12.9, "mean_absolute_difference_in_changes_between_members_as_percent_of_their_mean_size": 14.7}}}]}